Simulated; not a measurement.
{"formula": "Ho2Be2GeO7", "space_group": "P-42_1m", "property": "band gap", "method": {"name": "HSE06, without phonons or spin–orbit coupling", "program": "our DFT code"}, "notes": ["Real 4f levels can lie within the gap, and absorb light below it.", "The remaining notes are on the crystal's structure and ground state.", "Ho is calculated as trivalent, with its 4f electrons held in the core, so their moment and levels are left out. Its PAW file is pslibrary's, regenerated with an added f projector that was set by agreement with VASP."], "structure": {"cell": {"a": 7.355, "c": 4.763}, "sites": [["Ho", "4e", 0.158, 0.658, 0.4942], ["Be", "4e", 0.3645, 0.8645, 0.0489], ["Ge", "2a", 0, 0, 0], ["O", "2c", 0, 0.5, 0.8124], ["O", "4e", 0.3577, 0.8577, 0.7177], ["O", "8f", 0.0817, 0.1709, 0.7816]], "relaxed_in": "r²SCAN", "starting_structure": "a calculated one from the Materials Project"}, "values": {"band_gap_eV": 6.33, "gap_type": "direct", "valence_top_at": "Γ", "conduction_bottom_at": "Γ", "least_direct_gap_eV": 6.33}, "ground_state": {"method": "r²SCAN", "program": "our DFT code", "energy_above_hull_meV_per_atom": 0, "band_gap_eV": 5.28, "magnetic_order_without_4f_moments": "none"}, "notes_on_the_results": {"on_the_method": {"known_error": "In our tests on 19 crystals other than halides to which it gave over 6 eV, HSE06 missed the measured gap, mostly an edge of absorption, by 0.65 eV on average, and was usually too narrow."}}, "run_times": {"this_property": ["Our DFT code, HSE06 single point with band energies (24 atoms, 36 k-points, bands at 5 k-points): 73 s on 16 vCPUs (AMD EPYC)."]}}